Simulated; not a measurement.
{"formula": "Y4ZnAl3", "space_group": "Imm2", "property": "relaxed structure and formation energy", "method": {"name": "r²SCAN", "program": "dft", "known_error": "On alloys and other crystals with few anions or none in our tests, it missed measured formation enthalpies by 0.05 eV per atom and volumes by 1.5% on average. Its competing phases and elements may have used any of our builds. Put on one zero, their energies agreed within 0.13 meV per atom in nine of ten, but about one magnetic run in fifty ended in another state."}, "notes": ["A learned potential took the relaxation's first steps, and DFT finished it. No distortion of lower symmetry was looked for, except any that an order of spins or orbitals brings, so the crystal may be unstable against one.", "The hull is built from a list of measured and predicted phases of these elements, in the same method. Most of those were relaxed by a learned potential and then loosely by DFT, which in a few left the potential's cell as it was.", "In our tests the cohesive energies of 22 transition metals missed by 0.4 eV per atom on average, and a compound carries its elements' errors in proportion.", "The states at the Fermi level are averaged over about 0.1 eV.", "A label such as Y1 counts that element's sites, in the structure's order.", "The formation energy is relative to hcp Y (ferromagnetic in r²SCAN, unlike the real metal; the moments lower that metal by about 40 meV per Y atom), hcp Zn and fcc Al."], "caution": "Some of these results are doubtful; see the notes after them.", "values": {"formation_energy_eV_per_atom": -0.432, "energy_above_hull_meV_per_atom": 24, "cohesive_energy_eV_per_atom": 4.02, "band_gap_eV": 0.0, "states_at_fermi_level_per_eV_per_atom": 0.67, "unenhanced_sommerfeld_coefficient_mJ_per_K2_per_mol_of_atoms": 1.58, "density_g_per_cm3": 4.17, "volume_Å3_per_atom": 25.0, "magnetic_order": "ferromagnetic", "kind_of_order_is_decided_in_this_method": false, "net_moment_μB_per_formula_unit": 1.15, "dimensions_of_bonding": 3, "is_polar": true, "nearest_neighbours_Å": {"Al–Al": 2.6, "Zn–Al": 2.7, "Y–Al": 3.09, "Y–Zn": 3.11}, "neighbours": {"Y1": "4 Zn at 3.11 Å, 3 Al (1 at 3.14 and 2 at 3.16 Å) and 4 Y at 3.80 Å", "Y2": "6 Al (4 at 3.09 and 2 at 3.27 Å), 1 Zn at 3.21 Å and 6 Y (2 at 3.77 and 4 at 3.80 Å)", "Y3": "5 Al (4 at 3.11 and 1 at 3.17 Å), 2 Zn at 3.15 Å and 8 Y (4 at 3.84, 2 at 3.94 and 2 at 4.05 Å)", "Y4": "7 Al (4 at 3.09, 2 at 3.25 and 1 at 3.26 Å) and 6 Y (2 at 3.77 and 4 at 3.84 Å)", "Zn": "2 Al at 2.70 Å (109° apart) and 7 Y (4 at 3.11, 2 at 3.15 and 1 at 3.21 Å)", "Al1 and Al2": "2 Al at 2.60 Å (102° apart) and 7 Y at 3.09 to 3.27 Å", "Al3": "2 Zn at 2.70 Å (109° apart) and 7 Y (4 at 3.11, 2 at 3.16 and 1 at 3.26 Å)"}, "lowest_mixture_of_other_formulas": [{"formula": "YAl", "space_group": "Pbcm", "share_of_atoms": 0.75, "formation_energy_eV_per_atom": -0.479, "structure_is_by_analogy": true}, {"formula": "YZn", "space_group": "Pm-3m", "share_of_atoms": 0.25, "formation_energy_eV_per_atom": -0.386}], "energy_above_that_mixture_meV_per_atom": 24}, "structure": {"cell": {"a": 4.052, "b": 4.398, "c": 22.444}, "sites": [["Y", "2a", 0, 0, 0], ["Y", "2a", 0, 0, 0.3951], ["Y", "2b", 0, 0.5, 0.1458], ["Y", "2b", 0, 0.5, 0.7533], ["Zn", "2a", 0, 0, 0.5384], ["Al", "2a", 0, 0, 0.8599], ["Al", "2b", 0, 0.5, 0.2873], ["Al", "2b", 0, 0.5, 0.6079]], "relaxed_in": "r²SCAN", "before_relaxation": {"source": "a calculated one, made by putting other elements into a structure from the Materials Project or the Crystallography Open Database and relaxing it with the learned potential PET-OMat", "space_group": "Imm2", "cell": {"a": 4.142, "b": 4.347, "c": 22.24}, "sites": [["Y", "2a", 0, 0, 0], ["Y", "2a", 0, 0, 0.3942], ["Y", "2b", 0, 0.5, 0.1447], ["Y", "2b", 0, 0.5, 0.7519], ["Zn", "2a", 0, 0, 0.5368], ["Al", "2a", 0, 0, 0.859], ["Al", "2b", 0, 0.5, 0.2865], ["Al", "2b", 0, 0.5, 0.6081]]}}, "notes_on_the_results": {"notes": ["Another structure of this formula, one from Alexandria in space group P4/mmm, lies 2 meV per atom below the crystal, which counts as a tie, and its volume is about 7% smaller.", "The magnetic order is undecided, since a rougher run with opposed spins, which are slight within the atomic spheres, ended near or below parallel spins and wasn't followed up. DFT often gives a metal weak moments that the real one lacks, so this one's may not be real."]}, "run_times": {"relaxation_and_ground_state": ["r²SCAN single point, 10 runs (8 atoms): from 12 s (160 k-points, light settings) to 75 s (160 k-points, spin-polarised, light settings) on 4 vCPUs (Intel Xeon), summing to 7.4 min.", "r²SCAN single point (8 atoms, 480 k-points, spin-polarised): 24 s on 16 vCPUs (AMD EPYC).", "r²SCAN relaxation, 2 runs (8 atoms, 200 k-points, 6 steps): 11 s and 1.9 min (spin-polarised) on 16 vCPUs.", "r²SCAN single point with band energies (8 atoms, 480 k-points, bands at 186 k-points, spin-polarised): 97 s on 16 vCPUs (Intel Xeon).", "Together these used 96 vCPU-minutes."]}}